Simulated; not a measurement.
{"formula": "La3FeO7", "space_group": "Cmcm", "property": "plasma frequency and Fermi velocity", "method": {"name": "r²SCAN+U (U = 2.5 eV on Fe)", "program": "The DFT code and BoltzTraP2 26.3.1", "known_error": "In our tests on 28 metals, its plasma frequencies missed the measured ones by 13% in the median and were mostly too high, most of all in the magnets Fe and FeSn, at 1.7 and 2.6 times the measured."}, "notes": ["BoltzTraP2 interpolated the bands from 317 irreducible k-points. The sums over the Fermi surface are at 300 K, without spin–orbit coupling. The plasma frequency is Drude's, unscreened. All electrons are taken to have one mean free path λ, which isn't calculated. Correlations that make electrons heavier are left out.", "These figures depend on the U, and this method can leave a real Mott insulator metallic.", "These are the figures of the magnetic order that is given, and can change much with that order.", "The remaining notes are on the crystal's structure and ground state.", "r²SCAN+U can choose the wrong magnetic order, or give one to a crystal that really has none."], "caution": "The crystal's structure or ground state is in some doubt; see the notes after the results.", "values": {"plasma_frequency_eV": 0.98, "rms_fermi_velocity_1e5_m_per_s": 1.55, "resistivity_times_mean_free_path_1e-16_ohm_m2": 87.2, "lowest_plasma_frequency_eV": 0.6, "highest_plasma_frequency_eV": 1.4, "resistivity_times_mean_free_path_along_best_axis_1e-16_ohm_m2": 50.3, "resistivity_times_mean_free_path_along_worst_axis_1e-16_ohm_m2": 167, "spin_polarisation_of_current_percent": 48}, "structure": {"cell": {"a": 11.216, "b": 7.284, "c": 7.57}, "sites": [["La", "4a", 0, 0, 0], ["La", "8g", 0.2144, 0.3305, 0.25], ["Fe", "4b", 0, 0.5, 0], ["O", "4c", 0, 0.4233, 0.25], ["O", "8g", 0.1303, 0.0363, 0.25], ["O", "16h", 0.1192, 0.3244, 0.5403]], "relaxed_in": "r²SCAN+U (U = 2.5 eV on Fe)", "starting_structure": "a guess, made by putting other elements into another crystal's structure, and relaxing or resizing it with learned potentials"}, "ground_state": {"method": "r²SCAN+U", "program": "dft", "energy_above_hull_meV_per_atom": 99, "magnetic_order": "ferromagnetic", "kind_of_order_is_decided_in_this_method": false}, "notes_on_the_results": {"notes": ["The plasma frequency is 1.40 eV along c, 0.73 along b and 0.60 along a, with a root mean square of 0.98.", "The resistivity times λ is 50.3 × 10⁻¹⁶ Ω m² along c, 117 along b and 167 along a, with a harmonic mean of 87.2.", "The mean plasma frequency is 0.84 eV for the majority spin and 0.50 eV for the minority spin, which add in squares. In these sums the two spins have 0.12 and 0.09 states per eV and atom, with root-mean-square velocities of 1.76 and 1.21 × 10⁵ m/s. With one relaxation time, the current's spin polarisation is 48%, in favour of the majority spin.", "The remaining notes are on the crystal's structure and ground state.", "The magnetic order is undecided, since the lowest states are too close to rank with confidence.", "The crystal comes out as a metal with its U, which suits insulators: a U favours moments, and an order of charges or orbitals that would open a gap can be missed."]}, "run_times": {"this_property": ["r²SCAN+U single point with band energies, 5 runs (22 atoms, 384 k-points, spin-polarised): from 43 s (bands at 52 k-points) to 95 s (bands at 320 k-points) on 16 vCPUs (AMD EPYC), summing to 6.3 min.", "BoltzTraP2, band interpolation and Boltzmann transport, 3 runs (22 atoms, 13 bands): from 4 s (52 irreducible k-points) to 5 s (317 irreducible k-points) on 4 vCPUs (AMD EPYC), summing to 14 s.", "Together these used 1.7 vCPU-hours."]}}